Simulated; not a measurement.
{"material": "amorphous SiO₂/largely crystalline HfO₂ with an oxide layer of 75% Lu and 25% P", "family": "dipole layers between amorphous silica and largely crystalline hafnia", "design": {"dopant": "Lu", "codopant": "P", "share": 25}, "added_cations_1e14_per_cm2": {"Lu": 5.44, "P": 1.81}, "method": "Learned potentials made this structure. NEP89 quenched the two films, and PET-MAD relaxed them, and then, with every mass set to 25 u, melted the middle of the stack at 5000 K, held it at 3200 K for 4.5 ps, cooled it to 1400 K in 9 ps and then to 100 K, and relaxed it. r²SCAN at 500 eV (PAW, Γ point, dipole correction) then relaxed it for up to 12 steps, towards 0.12 eV/Å. Atoms tagged 0 stayed where the potentials put them, and those tagged 2 moved as one body. The undoped stacks' and crystalline oxides' values were calculated beforehand in the DFT code, with the same PAW files. A threshold shift is the vacuum step of a blank, which is the same stack with a layer of HfO₂, less this stack's. In trials with P alone, no chain of bonds joined the silica to the hafnia in 3 of 16 cells. The shift of such a cell is that of two separate faces with the oxide between them, and not of a bonded gate stack.", "check_against_measurements": "This method missed its check: for six elements, differences between mean shifts were 0.32 V off, where 0.25 was allowed and predicting no change gives 0.44. That supports a large change's direction, and not its size. The other quantities are unchecked. No measured shift was compared for Lu. No measured shift was compared for P.", "limits": "There is no silicon channel, gate metal or fixed charge, and the layer was put at the interface by hand. The potentials have no explicit long-range electrostatics. PET-MAD's energies favour large dipoles more than r²SCAN's do, so it probably exaggerates differences between layers. The slab's free faces can set its gap. The melt's height is fixed by an assumed volume for each oxide, which the added thickness mostly repeats.", "note": "This is one small glass. Its step scatters from glass to glass by 0.6 to 1.2 V, depending on the layer, so only the mean of many is a prediction. A state's shares are as the DFT code divides it among the atoms, and another division would give other shares.", "zero_of_the_shifts": "The blank only adds HfO₂ to HfO₂, which should shift nothing, yet its vacuum step lies 0.26 ± 0.05 V from that of the stack with no layer, for an unknown cause. So the zero of these shifts is unsure by about that much, and those from the blank were mostly more negative than the measured ones.", "threshold_shift_of_all_cells_V": {"mean": -0.301, "standard_error": 0.088, "cells": 125, "mean_from_the_stack_with_no_layer": -0.046}, "r2SCAN": {"vacuum_step_hafnia_less_silica_eV": -1.926, "slab_gap_eV": 3.497, "highest_filled_state_shares": {"O": 0.93, "Si": 0.03, "Hf": 0.0, "Lu": 0.05, "P": 0.0}, "lowest_empty_state_shares": {"O": 0.41, "Si": 0.0, "Hf": 0.58, "Lu": 0.01, "P": 0.0}, "threshold_shift_V": 0.561, "largest_force_left_eV_per_angstrom": 0.115, "dopants": {"Lu": {"effective_coordination_number": 4.81, "oxygen_bond_angstrom": 2.186, "share_of_its_oxygens_on_Si": 0.62, "share_of_its_oxygens_on_Hf": 0.42}, "P": {"effective_coordination_number": 3.98, "oxygen_bond_angstrom": 1.543, "share_of_its_oxygens_on_Si": 0.0, "share_of_its_oxygens_on_Hf": 0.62}}, "Si_O_Si_bridges": 38, "oxygens_on_one_Si": 20, "O_O_bonds": 0}, "structure_from_the_learned_potentials": {"cell_angstrom": [10.5, 10.5, 30.0], "elements": "O O O O O Si Si O Si Si Si Si O O O O O O Si O O O Si O Si Si O Si Si O O O O O O Si O O O O Si O O O O Si Si Si O O O Si Si Si O O O O O O O Si O O O Si O O Si Si O O Hf O O O Hf Hf O O O O Hf O O Hf O O Hf O Hf O O O Hf O O O O O Hf Hf O O O O O O O Hf O O O O O O O Hf Hf Hf Hf O O O O O Hf O O Hf Hf O O Hf Hf O O Hf Hf O Hf Hf O O O O O Lu Lu O O O Lu Lu O O P O Lu P Lu O O O O O", "tags": "0001110111010010110000111011001110100011000101001010110000100111100011111221121121211121112222111222211222222112111211222111222222121121121112211111111111111111111111", "positions_angstrom": [[0.65, 7.372, 8.941], [7.923, 1.244, 9.17], [8.606, 9.774, 6.156], [3.334, 0.4, 13.859], [0.531, 9.389, 10.755], [7.862, 6.735, 10.311], [7.054, 9.508, 6.599], [5.733, 6.126, 13.888], [7.96, 2.841, 9.541], [4.987, 6.268, 15.33], [3.577, 5.791, 7.531], [2.716, 1.756, 14.581], [9.646, 9.429, 8.464], [1.666, 3.479, 5.604], [8.968, 7.91, 10.42], [0.365, 2.667, 7.703], [10.383, 3.126, 12.859], [1.752, 4.045, 11.105], [6.63, 6.561, 7.334], [2.725, 1.775, 7.226], [2.504, 6.864, 6.932], [7.392, 6.573, 8.779], [1.338, 2.905, 12.186], [2.967, 10.108, 11.276], [5.266, 2.427, 10.787], [6.426, 0.661, 8.907], [5.5, 0.862, 10.22], [8.913, 2.645, 12.359], [10.016, 9.482, 6.896], [9.395, 3.806, 5.832], [9.021, 2.885, 10.76], [8.445, 5.444, 11.049], [3.477, 5.657, 15.586], [0.58, 0.2, 6.713], [5.259, 2.245, 12.373], [1.262, 1.297, 7.716], [8.175, 3.65, 8.145], [7.003, 2.709, 5.905], [6.539, 3.277, 10.202], [3.835, 5.697, 11.369], [0.353, 3.848, 6.556], [1.536, 0.612, 9.144], [5.041, 6.431, 7.623], [3.984, 3.238, 10.195], [3.737, 4.37, 6.786], [2.667, 8.007, 18.412], [5.783, 1.675, 6.215], [3.136, 2.977, 6.221], [8.024, 3.781, 13.309], [4.432, 2.27, 5.488], [4.474, 3.029, 18.109], [7.929, 3.869, 6.558], [3.132, 4.636, 10.402], [1.553, 0.14, 10.676], [6.676, 9.743, 8.172], [6.801, 7.912, 6.43], [5.627, 1.62, 7.849], [6.175, 0.134, 5.773], [1.432, 1.261, 15.394], [0.434, 5.36, 7.173], [0.163, 8.031, 6.479], [10.226, 8.512, 9.658], [1.171, 1.417, 11.557], [2.395, 2.847, 13.419], [8.18, 10.362, 19.325], [0.928, 6.899, 7.385], [2.892, 5.455, 8.963], [7.207, 5.324, 6.448], [3.574, 9.762, 12.744], [7.983, 3.491, 14.956], [2.988, 8.281, 13.203], [6.677, 2.598, 15.238], [8.453, 1.897, 19.617], [1.539, 0.174, 22.5], [10.284, 8.28, 24.51], [6.941, 6.556, 20.864], [5.849, 3.442, 19.552], [3.287, 1.591, 22.983], [6.699, 8.319, 17.414], [0.438, 8.516, 15.089], [6.788, 0.221, 24.454], [2.462, 8.786, 16.955], [10.285, 6.839, 22.986], [10.482, 4.38, 20.102], [8.184, 1.302, 12.838], [8.721, 5.696, 20.272], [5.035, 7.954, 22.696], [3.263, 6.726, 20.904], [1.52, 5.711, 20.424], [6.936, 2.392, 18.183], [5.036, 9.427, 24.085], [8.547, 5.426, 22.5], [3.286, 0.222, 24.456], [8.533, 7.952, 22.698], [1.366, 10.485, 20.396], [5.864, 5.778, 16.58], [2.555, 4.107, 19.725], [6.782, 8.28, 24.512], [5.036, 2.705, 22.692], [6.787, 5.47, 24.455], [5.036, 4.177, 24.083], [9.964, 4.244, 16.812], [2.5, 9.051, 19.61], [10.289, 5.471, 24.46], [3.286, 5.472, 24.458], [3.287, 8.282, 24.51], [8.547, 0.174, 22.5], [1.538, 5.424, 22.5], [10.288, 0.22, 24.458], [7.634, 6.622, 17.098], [7.75, 3.825, 20.179], [8.536, 2.703, 22.698], [3.191, 1.101, 20.786], [4.865, 0.304, 18.177], [9.674, 2.683, 18.227], [1.535, 7.952, 22.699], [3.876, 2.297, 15.576], [5.108, 7.028, 20.218], [3.284, 6.842, 22.985], [6.784, 6.841, 22.986], [1.536, 9.427, 24.085], [4.58, 7.877, 15.413], [4.232, 7.579, 18.297], [10.382, 1.601, 20.645], [5.041, 0.178, 22.5], [10.288, 3.03, 24.507], [8.536, 9.426, 24.085], [6.784, 3.031, 24.509], [1.539, 2.702, 22.696], [1.538, 4.176, 24.085], [5.106, 9.164, 16.933], [3.288, 3.03, 24.509], [5.528, 8.943, 20.204], [1.028, 2.867, 19.189], [6.785, 1.593, 22.984], [10.325, 6.737, 20.905], [9.762, 9.448, 17.667], [8.54, 4.176, 24.084], [4.956, 0.243, 20.256], [6.414, 1.627, 20.654], [5.448, 1.84, 16.728], [10.288, 1.589, 22.983], [5.037, 5.427, 22.499], [1.411, 0.918, 18.582], [8.155, 5.013, 15.588], [5.219, 5.276, 19.184], [1.861, 6.602, 18.522], [7.849, 5.917, 12.962], [6.223, 0.834, 13.495], [5.721, 0.099, 15.662], [8.703, 7.63, 15.784], [0.3, 6.132, 15.714], [4.82, 7.232, 12.245], [0.908, 10.346, 16.738], [6.718, 7.166, 11.418], [10.263, 9.286, 20.113], [9.153, 9.176, 19.042], [9.61, 6.922, 13.605], [2.386, 7.507, 15.087], [9.991, 7.291, 15.025], [3.396, 4.819, 17.726], [1.346, 3.904, 17.401], [8.819, 5.37, 18.152], [9.346, 2.859, 15.547], [8.568, 7.741, 19.052], [5.176, 9.516, 12.644]]}, "structure_after_r2SCAN": {"cell_angstrom": [10.5, 10.5, 30.0], "elements": "O O O O O Si Si O Si Si Si Si O O O O O O Si O O O Si O Si Si O Si Si O O O O O O Si O O O O Si O O O O Si Si Si O O O Si Si Si O O O O O O O Si O O O Si O O Si Si O O Hf O O O Hf Hf O O O O Hf O O Hf O O Hf O Hf O O O Hf O O O O O Hf Hf O O O O O O O Hf O O O O O O O Hf Hf Hf Hf O O O O O Hf O O Hf Hf O O Hf Hf O O Hf Hf O Hf Hf O O O O O Lu Lu O O O Lu Lu O O P O Lu P Lu O O O O O", "tags": "0001110111010010110000111011001110100011000101001010110000100111100011111221121121211121112222111222211222222112111211222111222222121121121112211111111111111111111111", "positions_angstrom": [[0.65, 7.372, 8.941], [7.923, 1.244, 9.17], [8.606, 9.774, 6.156], [3.322, 0.452, 13.834], [0.567, 9.382, 10.755], [7.879, 6.765, 10.296], [7.054, 9.508, 6.599], [5.715, 6.236, 13.819], [7.97, 2.842, 9.529], [4.976, 6.404, 15.252], [3.577, 5.791, 7.531], [2.742, 1.861, 14.489], [9.646, 9.429, 8.464], [1.666, 3.479, 5.604], [8.965, 7.95, 10.417], [0.365, 2.667, 7.703], [10.405, 3.238, 12.824], [1.727, 4.054, 11.016], [6.63, 6.561, 7.334], [2.725, 1.775, 7.226], [2.504, 6.864, 6.932], [7.392, 6.573, 8.779], [1.332, 2.94, 12.122], [2.994, 10.199, 11.24], [5.277, 2.446, 10.775], [6.426, 0.661, 8.907], [5.51, 0.876, 10.224], [8.949, 2.727, 12.312], [10.016, 9.482, 6.896], [9.395, 3.806, 5.832], [9.06, 2.927, 10.712], [8.47, 5.496, 11.055], [3.468, 5.793, 15.507], [0.58, 0.2, 6.713], [5.273, 2.283, 12.362], [1.262, 1.297, 7.716], [8.175, 3.65, 8.145], [7.003, 2.709, 5.905], [6.557, 3.283, 10.199], [3.831, 5.687, 11.36], [0.353, 3.848, 6.556], [1.536, 0.612, 9.144], [5.041, 6.431, 7.623], [3.993, 3.245, 10.179], [3.737, 4.37, 6.786], [2.677, 8.193, 18.289], [5.783, 1.675, 6.215], [3.136, 2.977, 6.221], [8.03, 3.861, 13.215], [4.432, 2.27, 5.488], [4.483, 3.203, 17.996], [7.929, 3.869, 6.558], [3.132, 4.633, 10.381], [1.545, 0.167, 10.676], [6.676, 9.743, 8.172], [6.801, 7.912, 6.43], [5.627, 1.62, 7.849], [6.175, 0.134, 5.773], [1.428, 1.434, 15.294], [0.434, 5.36, 7.173], [0.163, 8.031, 6.479], [10.239, 8.522, 9.658], [1.109, 1.427, 11.564], [2.445, 2.923, 13.301], [8.137, 10.561, 19.205], [0.928, 6.899, 7.385], [2.892, 5.455, 8.963], [7.207, 5.324, 6.448], [3.596, 9.843, 12.702], [7.984, 3.619, 14.857], [2.99, 8.357, 13.117], [6.682, 2.738, 15.153], [8.46, 2.097, 19.504], [1.537, 0.376, 22.357], [10.281, 8.482, 24.367], [6.952, 6.761, 20.721], [5.853, 3.628, 19.428], [3.284, 1.793, 22.84], [6.705, 8.503, 17.243], [0.435, 8.696, 14.971], [6.785, 0.423, 24.312], [2.464, 8.977, 16.84], [10.282, 7.042, 22.844], [10.482, 4.574, 19.985], [8.254, 1.373, 12.808], [8.726, 5.891, 20.128], [5.032, 8.156, 22.553], [3.254, 6.93, 20.774], [1.517, 5.908, 20.285], [6.945, 2.583, 18.068], [5.033, 9.629, 23.942], [8.544, 5.628, 22.358], [3.283, 0.424, 24.313], [8.53, 8.154, 22.556], [1.361, 10.666, 20.253], [5.874, 5.94, 16.498], [2.552, 4.298, 19.617], [6.779, 8.482, 24.37], [5.033, 2.908, 22.55], [6.785, 5.672, 24.312], [5.033, 4.379, 23.941], [9.974, 4.413, 16.695], [2.497, 9.234, 19.489], [10.286, 5.673, 24.317], [3.283, 5.674, 24.315], [3.284, 8.484, 24.368], [8.544, 0.376, 22.358], [1.536, 5.626, 22.358], [10.285, 0.422, 24.315], [7.648, 6.817, 16.946], [7.75, 4.027, 20.045], [8.534, 2.905, 22.555], [3.186, 1.297, 20.646], [4.875, 0.473, 18.057], [9.674, 2.883, 18.127], [1.533, 8.155, 22.557], [3.882, 2.419, 15.488], [5.106, 7.213, 20.095], [3.282, 7.044, 22.842], [6.781, 7.043, 22.844], [1.534, 9.629, 23.943], [4.568, 8.009, 15.327], [4.243, 7.769, 18.188], [10.38, 1.792, 20.528], [5.038, 0.38, 22.357], [10.285, 3.232, 24.364], [8.534, 9.628, 23.942], [6.782, 3.233, 24.366], [1.536, 2.905, 22.553], [1.536, 4.378, 23.942], [5.098, 9.333, 16.808], [3.286, 3.232, 24.367], [5.505, 9.135, 20.095], [1.036, 3.056, 19.07], [6.782, 1.795, 22.842], [10.323, 6.944, 20.76], [9.639, 9.682, 17.46], [8.537, 4.378, 23.942], [4.958, 0.434, 20.122], [6.412, 1.83, 20.538], [5.46, 1.992, 16.628], [10.285, 1.792, 22.841], [5.034, 5.629, 22.356], [1.388, 1.096, 18.451], [8.147, 5.174, 15.42], [5.194, 5.456, 19.081], [1.868, 6.79, 18.388], [7.863, 6.018, 12.953], [6.291, 0.878, 13.436], [5.746, 0.247, 15.56], [8.669, 7.797, 15.566], [0.287, 6.324, 15.616], [4.801, 7.283, 12.145], [0.87, 10.509, 16.603], [6.716, 7.21, 11.373], [10.261, 9.494, 19.883], [9.104, 9.389, 18.86], [9.686, 7.058, 13.453], [2.371, 7.639, 15.004], [10.0, 7.466, 14.87], [3.406, 4.99, 17.627], [1.352, 4.093, 17.294], [8.827, 5.561, 18.004], [9.342, 3.006, 15.472], [8.558, 7.938, 18.879], [5.192, 9.581, 12.615]]}, "run_times": ["melt and quench of 2 cells with the learned potential PET-MAD, 64 runs (166 atoms): 4,031 to 7,036 s each on 4 vCPUs (AMD EPYC).", "r²SCAN relaxation, 126 runs (166 atoms): 109 to 1,159 s each on 16 vCPUs (AMD EPYC, Intel Xeon).", "HSE06 single point, 4 runs (166 atoms): 487 to 1,197 s each on 16 vCPUs (AMD EPYC, Intel Xeon)."]}